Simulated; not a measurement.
{"formula": "Ba3SrO4", "space_group": "Cmmm", "property": "self-trapping of a carrier as a small polaron", "of": {"carrier": "electron"}, "method": {"name": "r²SCAN supercell at one k-point, searched from several distortions in PBEsol, with the carrier's self-interaction avoided by taking its energy from an orbital of the distorted, neutral cell and its forces from a run with a twentieth of it", "program": "VASP 6.6.1, with our DFT code for the permittivities", "known_error": "In 34 cases in oxides and halides, of which only three were free holes, it agreed with measurement on whether a carrier traps itself."}, "notes": ["A starting distortion around a single atom was calculated for Ba, and for no other element.", "Only a few of the crystal's bonds and sites were distorted, so a trap elsewhere isn't ruled out.", "The remaining notes are on the crystal's structure and ground state.", "The gap in r²SCAN is typically 20 to 30% too narrow, by our tests."], "structure": {"cell": {"a": 7.719, "b": 10.903, "c": 3.853}, "sites": [["Ba", "2a", 0, 0, 0], ["Ba", "4f", 0.25, 0.25, 0.5], ["Sr", "2b", 0.5, 0, 0], ["O", "4h", 0.2595, 0, 0.5], ["O", "4i", 0, 0.2559, 0]], "relaxed_in": "r²SCAN", "starting_structure": "a calculated one from the Alexandria database"}, "values": {"trapping_energy_eV": 0.0}, "ground_state": {"method": "r²SCAN", "program": "our DFT code", "energy_above_hull_meV_per_atom": 24, "magnetic_order": "none"}, "notes_on_the_results": {"notes": ["The supercell has 48 atoms, and its images lie 10.2 Å apart. In that cell, at one mean-value k-point, away from Γ, VASP relaxed three starting distortions with PBEsol, in which none bound the electron, and then the likeliest of them with r²SCAN. In r²SCAN, at that k-point, the undistorted cell's lowest empty orbital is 84% on Ba and 11% on Sr, counting only what lies within spheres about the atoms, which would miss much of it if it is s-like.", "No self-trapped electron was found. From the likeliest starting structure it spread too far to count as localised in both functionals, even when the forces that it exerts on the atoms were artificially increased. So the trapping energy is given as 0. A large polaron, wider than the cell, isn't ruled out."]}, "run_times": {"this_property": ["Our DFT code, r²SCAN single point (8 atoms, 54 k-points): 5 s on 4 vCPUs (AMD EPYC).", "Our DFT code, r²SCAN DFPT Γ-point phonons, permittivity and Born charges with their ground state (8 atoms, 96 k-points, further k-points of its own for the field's response): 20 s on 16 vCPUs (AMD EPYC)."]}}